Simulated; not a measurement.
{"material": "amorphous Ge₄₂Se₅₈", "family": "infrared chalcogenide glasses", "design": {"base": "Se", "second": "Ge", "second_percent": 42, "third": null, "third_percent": 0, "fourth": null, "fourth_percent": 0}, "nominal_atomic_percent": {"Ge": 42.0, "Se": 58.0}, "method": "One cell of this glass, which learned potentials quenched from the melt and DFT then relaxed. One cell's values scatter about the glass's. The melts were cooled under a load, which was chosen to bring six trial glasses near their measured densities. So fast a quench leaves more disorder than a real glass has, and the composition may really crystallise or unmix. VASP then calculated the cells in r²SCAN+rVV10 at one k-point, without spin. A cell counts as relaxed if no force is over 0.15 eV/Å. A learned potential proposes how the ions follow a strain or a field, and directions in which it slides are pinned. That can leave one cell's modulus a fifth too high. The moduli are Voigt's averages, an upper bound. Neighbours are counted within 0.4 Å of the sum of their covalent radii but not across four-membered rings, and their means are over the atoms. The mean bond length averages each kind of bond's median. The formation energy is from the elements' crystals and molecules, whose runs had their own cutoff and k-meshes, with no correction. The electrons' responses are plain r²SCAN's. The spectrum is of independent electrons on a finer mesh, with the empty bands raised by HSE06's shift. Tauc's line is fitted where α is 100,000 to 400,000 per cm. The index is at 1550 nm, from that spectrum alone. The index leaves out the defects' absorption, below the Tauc gap or under 0.25 eV in r²SCAN. A nearly gapless cell's index can be a fifth from the others'.", "check_against_measurements": {"summary": "Against measurements on chalcogenide films and glasses, this method's mean error, and its root-mean-square error in a change, were: density 3% low and 4% (32 cases, and 1 with no value); Young's modulus 14% low and 20% (32 cases); index 7% high and 11% (18 cases); dielectric constant κ 4% high and 24% (8 cases, and 2 with no value); Tauc gap 22% low and 29% (27 cases). Over amorphous materials of all sorts, they were 1% high and 2% for 50 bond lengths, and 1% high and 13% for 53 coordination numbers. Between like materials the Tauc gap did no better than predicting no change. There were too few cases to judge dielectric constant κ. No formation energy or thermal conductivity was compared.", "properties": {"density": {"bar": "met", "least_change_taken_as_resolved": "10%"}, "Young's modulus": {"bar": "missed, with an error in a change of 20%, against a bar of 13% and 44% for predicting no change", "least_change_taken_as_resolved": "22%"}, "refractive index": {"bar": "missed, with an error in a change of 11%, against a bar of 3.5% and 22% for predicting no change", "least_change_taken_as_resolved": "13%"}, "mean bond length": {"bar": "missed, with an error in a change of 2.7% among films, against a bar of 2% and 22% for predicting no change", "least_change_taken_as_resolved": "4%"}, "mean coordination number": {"bar": "missed, with an error in a change of 13% (15% among films), against a bar of 10% and 69% for predicting no change", "least_change_taken_as_resolved": "17%"}}, "failed": {"Tauc gap, between like materials": "an error in a change of 29%, against a bar of 9% and 24% for predicting no change"}}, "atoms_in_the_cell": {"Ge": 42, "Se": 58}, "density_g_per_cm3": 4.583, "youngs_modulus_gpa": 22.722, "mean_coordination": 2.8, "mean_bond_length_angstrom": 2.459, "formation_energy_ev_per_atom": -0.169, "static_dielectric_constant": 16.173, "refractive_index": 2.98, "tauc_gap_ev": 1.203, "bulk_modulus_gpa": 18.323, "shear_modulus_gpa": 8.784, "electronic_dielectric_constant": 8.39, "hse06_gap_between_levels_at_gamma_ev": 1.351, "failures": [], "structure_from_the_learned_potential": {"cubic_cell_side_angstrom": 14.023, "positions_angstrom": {"Ge": [[6.96, 13.751, 3.659], [11.872, 12.72, 10.718], [12.98, 2.822, 6.312], [5.46, 11.745, 12.317], [8.049, 9.573, 10.605], [0.302, 0.224, 1.601], [4.851, 8.378, 12.678], [4.726, 11.547, 6.486], [1.644, 9.729, 6.431], [8.932, 5.993, 10.379], [11.689, 4.959, 3.215], [4.07, 13.996, 9.307], [5.416, 4.555, 5.595], [10.041, 12.788, 0.745], [3.986, 1.219, 13.004], [6.103, 1.811, 1.954], [8.267, 13.214, 10.415], [7.71, 2.895, 12.571], [10.589, 0.831, 8.046], [3.119, 4.398, 12.819], [11.104, 1.352, 3.827], [3.144, 4.889, 2.702], [6.493, 13.782, 8.786], [13.963, 0.38, 8.355], [1.874, 6.865, 11.123], [6.764, 3.443, 8.792], [1.509, 7.267, 0.361], [9.678, 8.895, 3.167], [8.1, 7.195, 5.56], [13.352, 8.853, 9.229], [11.111, 8.193, 12.157], [11.89, 9.238, 5.787], [6.996, 5.667, 2.606], [3.849, 2.397, 2.973], [0.886, 7.686, 3.594], [3.402, 12.629, 2.456], [11.283, 2.019, 0.378], [13.988, 1.722, 12.021], [9.685, 12.195, 3.991], [0.947, 10.551, 2.757], [10.06, 5.344, 13.859], [2.077, 1.646, 6.766]], "Se": [[0.521, 6.783, 9.178], [5.289, 5.107, 7.871], [5.901, 2.805, 10.855], [8.997, 9.176, 12.721], [7.715, 4.672, 4.876], [9.492, 10.28, 5.354], [0.994, 3.922, 6.453], [13.036, 0.697, 5.323], [0.781, 5.477, 2.748], [4.502, 2.392, 5.293], [11.654, 12.682, 2.803], [2.247, 0.646, 3.469], [2.39, 8.886, 12.308], [3.02, 12.834, 7.5], [1.67, 1.558, 13.944], [11.296, 8.657, 8.12], [0.96, 11.529, 4.955], [9.026, 4.202, 8.865], [7.116, 1.561, 7.374], [7.29, 8.079, 3.322], [13.178, 8.982, 2.593], [5.808, 3.368, 0.056], [7.78, 7.684, 9.202], [8.885, 13.979, 5.263], [12.447, 0.225, 13.406], [5.349, 11.854, 4.229], [11.009, 3.779, 5.373], [3.026, 2.06, 9.121], [5.682, 10.028, 10.628], [0.745, 7.569, 5.958], [3.824, 6.111, 0.651], [5.03, 10.441, 0.169], [12.059, 12.775, 8.156], [4.224, 6.229, 4.399], [3.979, 9.294, 6.583], [2.746, 8.962, 2.794], [9.342, 4.626, 1.98], [11.401, 7.253, 0.306], [1.069, 11.896, 0.834], [6.788, 11.772, 7.57], [11.234, 6.332, 10.691], [0.316, 13.632, 10.702], [7.418, 13.092, 12.62], [12.462, 2.449, 8.686], [8.086, 11.885, 2.233], [3.495, 12.893, 11.465], [3.894, 5.736, 10.865], [12.91, 9.606, 11.517], [10.56, 7.175, 4.804], [9.255, 1.11, 1.136], [0.853, 10.545, 8.545], [12.684, 2.749, 2.146], [11.27, 3.673, 12.707], [0.709, 5.482, 12.684], [7.967, 5.6, 12.583], [5.015, 13.834, 0.872], [10.005, 0.775, 10.564], [9.354, 11.241, 9.538]]}}, "structure_relaxed_by_dft": {"cubic_cell_side_angstrom": 14.035, "positions_angstrom": {"Ge": [[6.472, 13.367, 3.473], [11.927, 12.717, 10.63], [13.175, 2.842, 6.253], [5.502, 11.915, 12.352], [8.041, 9.598, 10.595], [0.338, 13.983, 1.168], [4.932, 8.477, 12.598], [4.769, 11.344, 6.497], [1.615, 9.675, 6.812], [8.922, 6.022, 10.454], [11.8, 4.968, 3.218], [4.172, 13.957, 9.219], [5.434, 4.495, 5.642], [9.967, 12.811, 0.746], [3.751, 1.348, 12.787], [6.011, 1.747, 1.832], [8.372, 13.213, 10.317], [7.721, 2.856, 12.544], [10.771, 0.747, 7.783], [3.135, 4.498, 13.111], [11.116, 1.294, 3.882], [3.079, 4.959, 2.825], [6.582, 13.772, 8.708], [0.076, 0.293, 8.262], [1.872, 6.839, 11.282], [6.84, 3.415, 8.815], [1.568, 7.525, 0.522], [9.819, 8.953, 3.072], [8.129, 7.345, 5.445], [13.367, 8.814, 9.481], [11.036, 8.205, 12.322], [12.097, 9.252, 5.795], [7.027, 5.549, 2.657], [3.781, 2.376, 2.884], [0.782, 7.897, 3.719], [3.106, 12.523, 1.849], [11.241, 1.996, 0.431], [13.872, 1.814, 11.935], [9.443, 12.216, 3.943], [0.983, 10.971, 3.044], [9.969, 5.33, 13.98], [2.254, 1.572, 6.588]], "Se": [[0.464, 6.715, 9.374], [5.351, 5.059, 7.915], [5.889, 2.85, 10.855], [8.866, 9.152, 12.767], [7.751, 4.703, 4.982], [9.49, 10.274, 5.277], [1.222, 3.872, 6.345], [13.11, 0.68, 5.303], [0.706, 5.663, 2.824], [4.59, 2.298, 5.217], [11.529, 12.79, 2.948], [2.228, 0.581, 3.211], [2.443, 8.932, 12.317], [3.1, 12.741, 7.474], [1.516, 1.811, 13.894], [11.419, 8.719, 8.194], [0.825, 11.444, 5.514], [9.094, 4.194, 8.996], [7.305, 1.603, 7.359], [7.399, 8.002, 3.103], [13.125, 9.212, 2.739], [5.844, 3.444, 0.045], [7.732, 7.672, 9.246], [8.417, 14.007, 4.988], [12.352, 0.247, 13.303], [5.294, 11.26, 4.227], [11.299, 4.057, 5.513], [3.096, 2.0, 8.969], [5.703, 10.196, 10.606], [0.525, 7.626, 6.1], [3.845, 6.307, 0.854], [5.106, 10.492, 0.125], [12.179, 12.675, 8.081], [4.171, 6.204, 4.602], [3.944, 9.133, 6.926], [2.697, 9.084, 3.073], [9.325, 4.495, 2.065], [11.276, 7.259, 0.466], [1.518, 12.192, 14.004], [6.868, 11.755, 7.491], [11.212, 6.391, 10.813], [0.338, 13.717, 10.685], [7.527, 13.199, 12.553], [12.608, 2.382, 8.592], [7.992, 11.731, 2.073], [3.51, 12.993, 11.42], [3.832, 5.619, 10.98], [12.891, 9.56, 11.77], [10.622, 7.209, 4.717], [9.182, 1.104, 1.182], [0.998, 10.42, 9.024], [12.681, 2.576, 2.247], [11.252, 3.715, 12.825], [0.701, 5.619, 12.955], [7.916, 5.58, 12.635], [4.841, 13.964, 0.546], [10.146, 0.751, 10.366], [9.458, 11.186, 9.54]]}}, "run_times": ["melt and quench on a learned NEP in LAMMPS, and an anneal on PET-MAD-S 1.6, 6 runs (100 atoms): 879 to 1,271 s each on 4 vCPUs (AMD EPYC).", "r²SCAN+rVV10 relaxation in VASP, 6 runs (100 atoms): 599 to 1,491 s each on 16 vCPUs (AMD EPYC, Intel Xeon).", "r²SCAN response to a field in VASP, 4 runs (100 atoms): 952 to 1,137 s each on 16 vCPUs (Intel Xeon).", "r²SCAN+rVV10 force constants in VASP, 4 runs (100 atoms): 426 to 960 s each on 16 vCPUs (AMD EPYC, Intel Xeon).", "r²SCAN+rVV10 elastic constants in VASP, 6 runs (100 atoms): 595 to 1,159 s each on 16 vCPUs (AMD EPYC, Intel Xeon).", "HSE06 levels in VASP, 4 runs (100 atoms): 144 to 221 s each on 16 vCPUs (AMD EPYC, Intel Xeon).", "r²SCAN optical spectrum in VASP, 4 runs (100 atoms): 330 to 411 s each on 16 vCPUs (Intel Xeon)."]}